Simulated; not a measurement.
{"formula": "BaAsSe3", "space_group": "P2_1/c", "property": "point defect", "of": {"defect": "Sb on Se's site", "site": ["Se", "4e", 0.3602, 0.5047, 0.2722]}, "method": {"name": "r²SCAN+rVV10 supercell at one k-point, searched from several starting structures in PBEsol, corrected for its size, and set against HSE06's band edges", "program": "VASP 6.6.1, with our DFT code for the band edges and the permittivity, and pydefect 0.10.1 for the correction", "known_error": "Twenty-four acceptors' levels were 0.26 eV from measured ones on average, and mostly too deep; formation energies were 0.5 eV off for Schottky and Frenkel pairs, nearly all in halides, and a like calculation of neutral oxygen vacancies was 0.8 eV off."}, "notes": ["Charges from +3 to −1 were calculated, in a supercell of 60 atoms whose images lie 10.9 Å apart. There, at one mean-value k-point, away from Γ, VASP relaxed 19 defect structures with PBEsol, and then, with r²SCAN+rVV10, the best at each charge that the defect held. A relaxation stops, often at its first step in the second functional, once it is predicted to gain under 4 meV more in the first or 8 meV in the second, and that gain is counted. One that runs out of steps may have up to 50 meV left. The size correction (after Kumagai and Oba) uses a static permittivity of 9.6 to 11.0 by axis. Of three sites it is on the one that is lowest at a charge of −1, by 0.01 and 0.66 eV in PBEsol. Its other charges were started only there, and on another site its levels may differ.", "The remaining notes are on the crystal's structure and ground state.", "The gap in r²SCAN+rVV10 is typically 20 to 30% too narrow, by our tests."], "values": {"host_band_gap_eV": 2.42, "stable_charges": null, "transition_levels": [{"charges": "+3/+2", "above_valence_band_eV": null, "below_conduction_band_eV": null}, {"charges": "+2/0", "above_valence_band_eV": null, "below_conduction_band_eV": null}, {"charges": "0/-1", "above_valence_band_eV": 1.25, "below_conduction_band_eV": 1.17}], "formation_energy_with_fermi_level_at_valence_band_top_eV": {"+3": null, "+2": null, "+1": null, "0": 2.2, "-1": 3.44}, "formation_energy_with_fermi_level_in_mid_gap_eV": 2.2, "growth_for_these_energies": {"favours_the_defect": "most", "chemical_potentials_from_elements_at_0_K_eV": {"Sb": -0.73, "Se": 0.0}, "in_equilibrium_with": ["the phases into which the crystal would decompose, in its place", "elemental Se", "solid SbSe₂ (structure by analogy)"]}, "unpaired_electrons": {"+3": null, "+2": null, "0": 1, "-1": 0}, "capture_of_a_carrier": {"charge_before": -1, "captures": "hole", "zero_phonon_line_eV": 1.25, "relaxation_energy_eV": 0.27, "mean_phonon_energy_meV": 20, "huang_rhys_factor": null, "classical_barrier_to_nonradiative_capture_eV": null, "emission_peak_if_radiative_eV": 0.98, "emission_width_at_300_K_eV": 0.28}}, "structure": {"cell": {"a": 7.187, "b": 8.158, "c": 12.392, "beta": 124.15}, "sites": [["Ba", "4e", 0.207, 0.1025, 0.2495], ["As", "4e", 0.1257, 0.614, 0.067], ["Se", "4e", 0.1269, 0.1938, 0.9536], ["Se", "4e", 0.2936, 0.7083, 0.965], ["Se", "4e", 0.3602, 0.5047, 0.2722]], "relaxed_in": "r²SCAN+rVV10", "starting_structure": "a calculated one from the Alexandria database"}, "ground_state": {"method": "r²SCAN+rVV10", "program": "our DFT code", "energy_above_hull_meV_per_atom": 11, "magnetic_order": "none"}, "notes_on_the_results": {"notes": ["Aligned by the mean electrostatic potential, HSE06's valence-band top lies 0.28 eV below r²SCAN+rVV10's, and its conduction-band bottom 0.29 eV above r²SCAN+rVV10's, whose gap is 1.84 eV with the supercell's settings. Unless it is said below, a deep level stays put while those edges move, so its depth changes by that edge's shift.", "A charge between +2 and 0 may be stable too.", "At a charge of −1, it has 1 Se at 2.60 Å and 1 As at 2.64 Å, where Se had 1 As at 2.30 Å, and lies 0.4 Å off the site, and one Se atom has moved 0.8 Å towards the defect's site. At a charge of 0, with one unpaired electron and 51% of the atoms' spin on one Sb, it has 1 Se at 2.50 Å and 1 As at 2.78 Å, where Se had 1 As at 2.30 Å, and lies 0.6 Å off the site, and one Se atom has moved 1.0 Å towards the defect's site. At a charge of +2, with one unpaired electron and 57% of the atoms' spin on one Sb, two As and one Se, it has 5 Se at 2.63 to 2.91 Å, where Se had 1 As at 2.30 Å (of which 1 As is now 4.17 Å away), and lies 2.4 Å off the site. At a charge of +3, it has 5 Se at 2.60 to 2.97 Å, where Se had 1 As at 2.30 Å (of which 1 As is now 4.29 Å away), and lies 2.6 Å off the site.", "These energies put the crystal 11 meV per atom above its competing phases of other formulas, which is within the functional's error, so it is taken as level with them, which narrows the chemical potentials' range or fixes them.", "At a charge of −1 the defect can capture a hole from the valence-band top, which frees 1.25 eV. The atoms then move, by 4.1 amu^½ Å in mass-weighted distance, and give 0.27 eV to phonons, so the emission peaks at 0.98 eV. Of that relaxation, 0.08 eV is the correction for the cell's size, mostly for the ions' polarisation beyond it. The motion and its forces are only those within the cell. By the forces that set off that motion, the phonons' mean energy is 20 meV. That makes the band 0.17 eV wide at half its height in the cold, and 0.28 eV at 300 K. The classical barrier to capture and the Huang–Rhys factor are too sensitive to the small forces that were left on the initial structure to be given. Any error in HSE06's gap passes into these energies. Stiff modes rule the phonons' mean energy, so a Huang–Rhys factor made from it would be a lower bound. In our tests in GaN, this method's emission peaks were 0.15 to 0.9 eV too low.", "Where this defect's charge is +3 or +2, an atom has left its site, or a carrier lies some way off, so the defect has no clear centre. The size correction's point charge is then put at whichever of several places, among the defect's parts, makes the correction largest. One point charge describes so extended a defect only roughly, so those energies and their levels are less sure.", "The size correction reaches 1.5 eV, so the energy at a charge of +3 is less sure. At a charge of +2 and +3 it has moved so far that it is really an interstitial beside a vacancy. Only the nearest neighbours are listed, so longer bonds may be left out. HSE06 often makes so wide a gap too narrow, by a few tenths of an eV or, in the widest, by over 2 eV, so levels may lie further from one edge or both than is given, and one just inside the true gap may be missed. The edges' error also passes into the formation energies of charged states, and of those with a shallow or localised carrier.", "With two or more holes, this defect may have a lower structure than the search found, since the atoms around it can then bond or move in more ways than were tried. So the values that this is likeliest to change aren't given, and the others are for the structures that were found."]}, "run_times": {"this_property": ["Our DFT code, r²SCAN single point (20 atoms, 24 k-points): 21 s on 4 vCPUs (AMD EPYC).", "Our DFT code, r²SCAN single point (20 atoms, 72 k-points): 15 s on 16 vCPUs (AMD EPYC).", "Our DFT code, r²SCAN single point with band energies, 4 runs (20 atoms): from 12 s (36 k-points, bands at 4 k-points) to 21 s (24 k-points, bands at 36 k-points) on 16 vCPUs (AMD EPYC), summing to 71 s.", "Our DFT code, HSE06 single point with band energies (20 atoms, 24 k-points, bands at 5 k-points): 5.6 min on 32 vCPUs (AMD EPYC).", "Our DFT code, r²SCAN DFPT Γ-point phonons, permittivity and Born charges with their ground state (20 atoms, 24 k-points, further k-points of its own for the field's response): 2.4 min on 16 vCPUs (AMD EPYC).", "pydefect, finite-size charge corrections, 21 runs: 2 to 3 s each on 4 vCPUs (AMD EPYC), summing to 52 s.", "Its runs, timed or not, include those on the perfect crystal, and any on an element, but not those behind its hull of competing phases."]}}